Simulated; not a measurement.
{"formula": "Mg3Si4O10(O2)", "space_group": "Cc", "property": "Bader charges", "method": {"name": "r²SCAN+rVV10, with Bader's analysis of the density", "program": "our DFT code", "known_error": "In our tests on over 100 crystals, our DFT code's and VASP's mean charges of an element differed by 0.01 e in the median, and by about 0.3 e at most, in perchlorates, where our DFT code's match a calculation with all the electrons."}, "notes": ["Sites are numbered by element in the order of the structure's list, and are given only where an element's atoms differ by 0.05 e or more.", "A Bader charge is not an oxidation state: in a salt it's usually smaller, and in an alloy it also counts how the atoms share the space.", "Our own script averages the atoms' charges, and gives any maximum of the density on a bond between two like atoms of a non-metal or metalloid to those atoms.", "The remaining notes are on the crystal's structure and ground state.", "The gap in r²SCAN+rVV10 is typically 20 to 30% too narrow, by our tests."], "values": {"mean_charges_e": {"Mg": 1.76, "Si": 3.35, "O": -1.56}, "charges_of_unlike_sites_e": {"O1": -1.68, "O2": -1.68, "O3": -1.71, "O4": -1.71, "O5": -1.68, "O6": -0.88, "O7": -0.88, "O8": -1.68, "O9": -1.71, "O10": -1.71, "O11": -1.68, "O12": -1.68}, "mean_basin_volumes_Å3": {"Mg": 4.5, "Si": 2.8, "O": 16.3}}, "structure": {"cell": {"a": 5.391, "b": 9.093, "c": 18.757, "beta": 96.66}, "sites": [["Mg", "4a", 0, 0.0072, 0], ["Mg", "4a", 0.0324, 0.3366, 0.4999], ["Mg", "4a", 0.0645, 0.3197, 0.9993], ["Si", "4a", 0.2662, 0.4951, 0.6488], ["Si", "4a", 0.2667, 0.1689, 0.1485], ["Si", "4a", 0.2973, 0.3421, 0.3508], ["Si", "4a", 0.2989, 0.3219, 0.8509], ["O", "4a", 0.029, 0.2681, 0.3228], ["O", "4a", 0.0308, 0.2465, 0.8239], ["O", "4a", 0.2314, 0.4937, 0.5611], ["O", "4a", 0.2348, 0.1715, 0.061], ["O", "4a", 0.2647, 0.3371, 0.1776], ["O", "4a", 0.2527, 0.1322, 0.5338], ["O", "4a", 0.3124, 0.0405, 0.4657], ["O", "4a", 0.2999, 0.4896, 0.8219], ["O", "4a", 0.3286, 0.3446, 0.4383], ["O", "4a", 0.3342, 0.3207, 0.9386], ["O", "4a", 0.5341, 0.4194, 0.6762], ["O", "4a", 0.5352, 0.0952, 0.1762]], "relaxed_in": "r²SCAN+rVV10", "starting_structure": "a calculated one from the Alexandria database"}, "ground_state": {"method": "r²SCAN+rVV10", "program": "our DFT code", "energy_above_hull_meV_per_atom": 118, "magnetic_order": "none"}, "notes_on_the_results": {"notes": ["The basins leave out 4% of the cell, where the density is under 0.001 electrons per bohr³.", "The remaining notes are on the crystal's structure and ground state.", "Another structure of this formula, one from the Materials Project in space group P-1, lies 7 meV per atom below the crystal."]}, "run_times": {"this_property": ["Our DFT code, r²SCAN+rVV10 single point with Bader charges (38 atoms, 98 k-points): 37 s on 16 vCPUs (AMD EPYC)."]}}